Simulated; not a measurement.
{"formula": "V4AlSn", "space_group": "Cmmm", "property": "Bader charges", "method": {"name": "r²SCAN, with Bader's analysis of the density", "program": "our DFT code", "known_error": "In our tests on over 100 crystals, our DFT code's and VASP's mean charges of an element differed by 0.01 e in the median, and by about 0.3 e at most, in perchlorates, where our DFT code's match a calculation with all the electrons."}, "notes": ["Sites are numbered by element in the order of the structure's list, and are given only where an element's atoms differ by 0.05 e or more.", "A Bader charge is not an oxidation state: in a salt it's usually smaller, and in an alloy it also counts how the atoms share the space.", "Our own script averages the atoms' charges, and gives any maximum of the density on a bond between two like atoms of a non-metal or metalloid to those atoms.", "Electrons between the atoms, as in an electride, count as an atom's unless the density has a maximum there.", "The values leave out spin–orbit coupling.", "The remaining notes are on the crystal's structure and ground state.", "r²SCAN can give a metal moments that are too large, or that the real one lacks, and can choose the wrong order."], "structure": {"cell": {"a": 4.575, "b": 8.813, "c": 4.556}, "sites": [["V", "4i", 0, 0.3157, 0], ["V", "4j", 0, 0.178, 0.5], ["Al", "2a", 0, 0, 0], ["Sn", "2c", 0.5, 0, 0.5]], "relaxed_in": "r²SCAN", "starting_structure": "a calculated one from the Alexandria database"}, "values": {"mean_charges_e": {"V": 0.21, "Al": 0.04, "Sn": -0.9}, "charges_of_unlike_sites_e": {"V1": 0.18, "V2": 0.25}, "mean_basin_volumes_Å3": {"V": 13.6, "Al": 15.0, "Sn": 22.4}}, "ground_state": {"method": "r²SCAN", "program": "our DFT code", "energy_above_hull_meV_per_atom": 38, "magnetic_order": "antiferromagnetic"}, "run_times": {"this_property": ["Our DFT code, r²SCAN single point with Bader charges (6 atoms, 972 k-points, spin-polarised): 2.1 min on 4 vCPUs (AMD EPYC)."]}}